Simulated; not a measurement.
{"formula": "AuInSnS3", "space_group": "Cmcm", "property": "Bader charges", "method": {"name": "r²SCAN, with Bader's analysis of the density", "program": "our DFT code", "known_error": "In our tests on over 100 crystals, our DFT code's and VASP's mean charges of an element differed by 0.01 e in the median, and by about 0.3 e at most, in perchlorates, where our DFT code's match a calculation with all the electrons."}, "notes": ["Sites are numbered by element in the order of the structure's list, and are given only where an element's atoms differ by 0.05 e or more.", "A Bader charge is not an oxidation state: in a salt it's usually smaller, and in an alloy it also counts how the atoms share the space.", "Our own script averages the atoms' charges, and gives any maximum of the density on a bond between two like atoms of a non-metal or metalloid to those atoms.", "The values leave out spin–orbit coupling."], "values": {"mean_charges_e": {"Au": 0.01, "In": 1.44, "Sn": 1.13, "S": -0.86}, "charges_of_unlike_sites_e": {"S1": -0.97, "S2": -0.8}, "mean_basin_volumes_Å3": {"Au": 25.0, "In": 15.3, "Sn": 21.7, "S": 25.7}}, "structure": {"cell": {"a": 3.842, "b": 14.207, "c": 10.196}, "sites": [["Au", "4c", 0, 0.3435, 0.25], ["In", "4a", 0, 0, 0], ["Sn", "4c", 0, 0.6844, 0.25], ["S", "4c", 0, 0.0548, 0.25], ["S", "8f", 0, 0.3747, 0.0248]], "relaxed_in": "r²SCAN", "starting_structure": "a calculated one from the Open Quantum Materials Database"}, "ground_state": {"method": "r²SCAN", "program": "our DFT code", "energy_above_hull_meV_per_atom": 23, "magnetic_order": "none"}, "notes_on_the_results": {"notes": ["The remaining notes are on the crystal's structure and ground state.", "At its size, the gap in r²SCAN is typically 20 to 40% too narrow, by our tests, and can be under half the real one."]}, "run_times": {"this_property": ["Our DFT code, r²SCAN single point with Bader charges (12 atoms, 144 k-points): 25 s on 4 vCPUs (AMD EPYC)."]}}